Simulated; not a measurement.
{"formula": "InPSe2S2", "space_group": "C2", "property": "band gap under pressure", "method": {"name": "r²SCAN+rVV10, from cells of slightly less and more volume with the shape and atoms relaxed, at 0 K", "program": "dft", "known_error": "In our tests of r²SCAN on nine mostly stiff crystals without moments, the gap's dE/d ln V was on average 1.0 eV from the measured one and its dE/dP 7 meV per GPa, though a soft crystal's error per GPa can be many times that."}, "notes": ["The remaining notes are on the crystal's structure and ground state.", "The gap in r²SCAN+rVV10 is typically 20 to 30% too narrow, by our tests."], "caution": "Some of these results are doubtful; see the notes after them.", "structure": {"cell": {"a": 8.134, "b": 9.265, "c": 5.73, "beta": 133.88}, "sites": [["In", "2a", 0, 0, 0], ["P", "2b", 0, 0.2454, 0.5], ["Se", "4c", 0.1996, 0.3735, 0.4427], ["S", "4c", 0.2303, 0.1308, 0.9217]], "relaxed_in": "r²SCAN+rVV10", "starting_structure": "a calculated one from the Open Quantum Materials Database"}, "values": {"gap_slope_with_pressure_meV_per_GPa": -89.5, "gap_slope_with_log_volume_eV": 2.16, "least_direct_gap_slope_with_log_volume_eV": 0.18, "hydrostatic_bulk_modulus_GPa": 24.1}, "ground_state": {"method": "r²SCAN+rVV10", "program": "dft", "energy_above_hull_meV_per_atom": 26, "band_gap_eV": 2.1, "magnetic_order": "none"}, "notes_on_the_results": {"notes": ["With 2% less and more volume (steps of 0.02 in ln V), and the shape and atoms relaxed, the pressure changes by +0.51 and −0.45 GPa, which is a bulk modulus of 24.1 GPa. Each 1% of volume changes a by 0.56%, b by 0.05% and c by 0.39%, and the angles too.", "The r²SCAN+rVV10 gap changes by −42 meV when squeezed and by +45 meV when stretched, so dE/d ln V is 2.16 eV and dE/dP is −89.5 meV per GPa.", "The least direct gap changes by −2 meV when squeezed and by +5 meV when stretched, so its dE/d ln V is 0.18 eV and its dE/dP is −7.7 meV per GPa. The two sides differ, so that slope is rough.", "A slope of under 1 eV in the volume is within the method's error, so even its sign is unsure."]}, "run_times": {"this_property": ["r²SCAN+rVV10 relaxation in a fixed cell, 7 runs (6 atoms, 245 k-points): from 9 s (1 step) to 20 s (5 steps) on 16 vCPUs (AMD EPYC), summing to 1.8 min.", "r²SCAN+rVV10 single point with band energies, 3 runs (6 atoms, bands at 75 k-points): from 11 s (4×4×4 k-mesh) to 15 s (60 k-points) on 4 vCPUs (AMD EPYC), summing to 38 s.", "Together these used 31 vCPU-minutes."]}}